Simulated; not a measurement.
{"material": "TaPt₂ on Ga₂AsSb(001)", "family": "metallic compounds on III–V and II–VI semiconductors", "design": {"semiconductor": "Ga2AsSb", "face": "(001)", "contact": "TaPt2"}, "name": "TaPt₂ on Ga₂AsSb(001)", "semiconductor": "Ga2AsSb", "semiconductor_face": "(001)", "contact": "TaPt2", "contact_structure": "relaxed from COD 1523693", "contact_space_group": "Cmcm", "spin": "none, so any magnetic order is left out", "terminating_element": null, "segregated_element": null, "method": "Periodic cells of alternating semiconductor and contact, each with two interfaces and its own orientation of the contact, which takes the strain. The learned potential PET-MAD chose each cell's endings and arrangement. Our DFT code then relaxed all but the semiconductor's middle in r²SCAN (PAW, 480 eV). A barrier joins r²SCAN's Fermi level to the bulk's HSE06 band edges through the electrostatic potential in that middle, with spin–orbit coupling in the valence edge. It and the interface energy are means of the cell's two interfaces. The interface energy is against the bulk semiconductor and the strained contact, whose strain energy is the learned potential's, at the chemical potentials given, which are in the middle of any range that is left free, and against the pure element for any added atoms. That with no reservoir has each cell at the potentials that favour it least, of those that the two crystals allow with the difference between the two mixed elements held as given. A relaxation has settled once its forces are under 0.12 eV/Å and the next step promises under 0.03 eV, or once they are under 0.35 eV/Å and two steps have gained under 0.03 eV.", "check_against_measurements": {"summary": "This method failed its comparison with measurements on such contacts. Against 47 published barriers of cleanly laid contacts on III–V crystals, nearly all pure metals and two on an antimony-covered face, it was 0.30 eV off (root mean square), and 0.19 eV too low on average. The difference between two contacts on one crystal was 0.22 eV off, which is worse than the 0.17 eV of predicting none, though the difference between two semiconductors under one metal did beat that. These compounds, the ordered alloys and interface energies are unchecked. So these values are this method's, and aren't known to be a real contact's.", "properties": {}}, "notes": ["arsenic's chemical potential is against its layers as r²SCAN relaxed them, which lie much further apart than in grey arsenic", "every interface is clean and at 0 K; the search lets the outer 3 to 4 Å of each crystal mix, which for a reactive metal can take up most or all of the contact, as that may be only 11 Å thick", "the search is short and can miss the lowest arrangement, and the barriers have no image lowering or band bending", "the k-mesh is shifted to leave out the zone's centre, so states at a band's very edge aren't sampled; a negative barrier means that the Fermi level lies in the band, and its size is rough", "VASP supplied the band edges' small steps from the k-mesh to the true extrema, and the spin–orbit shift", "the two mixed elements' chemical potentials differ as the energies of formation of GaAs and GaSb do, or as nearly as the contact allows", "Ga₂AsSb is an ordered crystal, which stands for the alloy with equal parts", "a parent compound's calculated gap is 0.2 to 0.4 eV too narrow, so this crystal's is probably narrower than the real alloy's"], "caution": "Some of these results are doubtful; see the notes after them.", "electron_barrier_eV": 0.1, "hole_barrier_eV": 0.31, "hse06_band_gap_eV": 0.41, "interface_energy_J_per_m2": 0.8, "interface_energy_with_no_reservoir_J_per_m2": 1.39, "values_are": "means over the cells", "cells_without_a_result": 0, "barrier_standard_error_eV": 0.08, "barrier_standard_error_is": "from the difference between a cell's two interfaces", "chemical_potentials_against_the_elements_eV": {"Ga": -0.2, "As": -0.63, "Sb": -0.2, "Ta": -1.23, "Pt": -0.61}, "cells": [{"contact_face": "(110)", "contact_strains_percent": [-2.1, -3.8], "area_angstrom2": 87.2, "formula": "As20Ga47Pt58Sb20Ta24", "electron_barrier_eV": 0.15, "hole_barrier_eV": 0.26, "interface_energy_J_per_m2": 0.72, "rough_electron_barriers_at_the_semiconductors_upper_and_lower_faces_from_the_field_in_its_middle_eV": [0.21, 0.09], "k_mesh": [4, 4, 1], "largest_force_eV_per_angstrom": 0.085, "relaxation_settled": true, "thickest_mixed_layer_angstrom": 2.2, "contact_atoms": 82, "contact_atoms_over_3.6_angstrom_from_the_semiconductors": 45, "structure_from_the_learned_potential": {"lattice_angstrom": [[4.176, 8.351, 0.0], [-8.351, 4.176, 0.0], [-1.694, -3.659, 39.7]], "species": ["Pt", "Pt", "Pt", "Pt", "Pt", "Pt", "Pt", "Pt", "Ta", "Ta", "Ta", "Ta", "Pt", "Pt", "Pt", "Pt", "Ga", "Pt", "Ga", "Ga", "Ga", "Pt", "Pt", "Pt", "Pt", "Pt", "Ga", "Sb", "Sb", "Sb", "Sb", "Sb", "Ga", "Ga", "Ga", "Ga", "Ga", "As", "As", "As", "As", "As", "Ga", "Ga", "Ga", "Ga", "Ga", "Sb", "Sb", "Sb", "Sb", "Sb", "Ga", "Ga", "Ga", "Ga", "Ga", "As", "As", "As", "As", "As", "Ga", "Ga", "Ga", "Ga", "Ga", "Sb", "Sb", "Sb", "Sb", "Sb", "Ga", "Ga", "Ga", "Ga", "Ga", "As", "As", "As", "As", "As", "Ga", "Ga", "Ga", "Ga", "Ga", "Sb", "Sb", "Sb", "Sb", "Sb", "Ga", "Ga", "Ga", "Ga", "Ga", "As", "As", "As", "As", "As", "Ga", "Ga", "Ga", "Pt", "Ga", "Pt", "Pt", "Pt", "Ga", "Pt", "Ga", "Ga", "Pt", "Pt", "Pt", "Ta", "Ta", "Ta", "Ta", "Pt", "Pt", "Pt", "Pt", "Pt", "Pt", "Pt", "Pt", "Ta", "Ta", "Ta", "Ta", "Pt", "Pt", "Pt", "Pt", "Pt", "Pt", "Pt", "Pt", "Ta", "Ta", "Ta", "Ta", "Pt", "Pt", "Pt", "Pt", "Pt", "Pt", "Pt", "Pt", "Ta", "Ta", "Ta", "Ta", "Pt", "Pt", "Pt", "Pt", "Pt", "Pt", "Pt", "Pt", "Ta", "Ta", "Ta", "Ta"], "cartesian_positions_angstrom": [[-3.509, 10.422, -15.496], [-5.606, 6.243, -15.446], [-1.396, 4.129, -15.431], [0.693, 8.309, -15.406], [-3.743, 2.698, -15.369], [-1.661, 6.873, -15.362], [-5.86, 8.979, -15.298], [-7.96, 4.817, -15.292], [-1.478, 9.376, -14.201], [-3.56, 5.227, -14.195], [2.718, 7.32, -14.118], [0.613, 3.152, -14.113], [-5.761, 3.678, -13.833], [-3.649, 7.864, -13.813], [0.486, 5.804, -13.707], [-1.572, 1.609, -13.628], [-3.713, 2.665, -12.742], [-3.644, 10.427, -12.721], [-1.59, 6.876, -12.632], [-5.626, 8.902, -12.612], [-7.635, 4.771, -12.613], [-5.646, 6.289, -12.583], [-1.743, 4.299, -12.503], [0.382, 8.45, -12.428], [0.782, 4.077, -11.204], [3.118, 8.126, -11.171], [-3.723, 5.152, -11.214], [-1.327, 2.358, -10.614], [0.969, 6.655, -10.496], [-0.512, 10.107, -10.293], [-3.492, 10.289, -10.169], [-5.934, 6.492, -9.992], [-0.033, 0.085, -8.829], [-4.153, 4.155, -8.879], [0.128, 4.242, -8.765], [-4.261, 8.181, -8.7], [-0.006, 8.182, -8.49], [-6.257, 4.191, -7.382], [2.089, 4.271, -7.202], [2.135, 8.398, -7.245], [-2.051, 4.192, -7.424], [-2.157, 8.235, -7.263], [-2.1, 10.441, -5.95], [-6.264, 6.266, -5.918], [2.092, 6.347, -5.856], [-2.076, 2.142, -5.925], [-2.095, 6.181, -5.9], [-4.176, 2.088, -4.326], [-4.176, 6.264, -4.326], [-4.176, 10.439, -4.326], [0.0, 2.088, -4.326], [0.0, 6.264, -4.326], [-4.176, 4.176, -2.748], [-4.176, 8.351, -2.748], [0.0, 0.0, -2.748], [0.0, 4.176, -2.748], [0.0, 8.351, -2.748], [-6.264, 4.176, -1.374], [2.088, 4.176, -1.374], [2.088, 8.351, -1.374], [-2.088, 4.176, -1.374], [-2.088, 8.351, -1.374], [-2.088, 10.439, 0.0], [-6.264, 6.264, 0.0], [2.088, 6.264, 0.0], [-2.088, 2.088, 0.0], [-2.088, 6.264, 0.0], [-4.176, 2.088, 1.579], [-4.176, 6.264, 1.579], [-4.176, 10.439, 1.579], [0.0, 2.088, 1.579], [0.0, 6.264, 1.579], [-4.176, 4.176, 3.158], [-4.176, 8.351, 3.158], [0.0, 0.0, 3.158], [0.0, 4.176, 3.158], [0.0, 8.351, 3.158], [-6.264, 4.176, 4.531], [2.088, 4.176, 4.531], [2.088, 8.351, 4.531], [-2.088, 4.176, 4.531], [-2.088, 8.351, 4.531], [-2.078, 10.441, 5.842], [-6.269, 6.275, 5.934], [2.045, 6.257, 5.896], [-2.05, 2.105, 5.95], [-2.098, 6.244, 5.93], [-4.159, 10.419, 7.383], [-4.218, 2.181, 7.439], [-0.013, 6.137, 7.541], [-4.188, 6.29, 7.54], [0.047, 2.076, 7.61], [-0.081, 8.375, 8.856], [-4.043, 12.384, 9.061], [-4.321, 4.211, 9.153], [-4.184, 8.442, 9.069], [0.104, 4.117, 9.351], [2.061, 8.339, 10.062], [-2.241, 4.081, 10.53], [-2.036, 8.529, 10.349], [-6.014, 8.361, 10.702], [-6.343, 4.114, 10.719], [-2.583, 6.359, 11.385], [-1.518, 1.357, 11.95], [1.407, 7.025, 11.967], [-1.381, 10.376, 11.824], [-5.422, 6.793, 12.661], [-3.051, 3.199, 12.8], [-7.36, 5.212, 12.775], [-0.923, 7.449, 12.939], [-3.478, 10.906, 12.879], [-5.451, 9.376, 12.939], [-1.047, 4.789, 13.109], [-0.46, 9.754, 14.01], [-3.3, 5.865, 13.752], [3.003, 7.904, 14.003], [0.948, 3.6, 14.139], [-5.393, 4.268, 14.354], [-3.334, 8.408, 14.496], [-1.258, 2.155, 14.514], [0.856, 6.348, 14.568], [-2.934, 10.867, 15.448], [-5.164, 6.729, 15.579], [-1.064, 4.686, 15.685], [-3.406, 3.234, 15.716], [1.088, 8.81, 15.727], [-1.3, 7.428, 15.811], [-7.541, 5.282, 15.734], [-5.419, 9.508, 15.794], [-3.162, 5.729, 16.933], [1.038, 3.63, 16.898], [-1.046, 9.902, 16.978], [3.199, 7.78, 16.912], [-5.418, 4.254, 17.211], [-1.234, 2.164, 17.241], [-3.331, 8.434, 17.255], [0.868, 6.33, 17.283], [-1.031, 4.664, 18.474], [-5.245, 6.768, 18.432], [1.08, 8.842, 18.484], [-3.134, 10.95, 18.429], [-3.321, 3.21, 18.79], [-7.51, 5.304, 18.799], [-1.23, 7.372, 18.803], [-5.42, 9.466, 18.817], [-3.099, 5.702, 19.858], [1.084, 3.609, 19.903], [-1.0, 9.874, 19.856], [3.182, 7.782, 19.899], [-1.285, 2.183, 20.136], [-5.464, 4.273, 20.106], [0.809, 6.359, 20.158], [-3.371, 8.449, 20.125], [-1.058, 4.678, 21.224], [-5.226, 6.765, 21.2], [1.038, 8.855, 21.229], [-3.131, 10.94, 21.202], [-3.339, 3.213, 21.546], [-7.502, 5.296, 21.563], [-1.25, 7.39, 21.55], [-5.409, 9.471, 21.576], [1.017, 3.642, 22.769], [-3.145, 5.725, 22.758], [3.118, 7.818, 22.771], [-1.068, 9.908, 22.755], [-1.237, 2.161, 23.121], [-5.425, 4.255, 23.089], [0.85, 6.334, 23.112], [-3.337, 8.435, 23.089]]}, "structure_relaxed_in_r2scan": {"lattice_angstrom": [[4.176, 8.351, 0.0], [-8.351, 4.176, 0.0], [-1.75, -3.616, 39.685]], "species": ["Pt", "Pt", "Pt", "Pt", "Pt", "Pt", "Pt", "Pt", "Ta", "Ta", "Ta", "Ta", "Pt", "Pt", "Pt", "Pt", "Ga", "Pt", "Ga", "Ga", "Ga", "Pt", "Pt", "Pt", "Pt", "Pt", "Ga", "Sb", "Sb", "Sb", "Sb", "Sb", "Ga", "Ga", "Ga", "Ga", "Ga", "As", "As", "As", "As", "As", "Ga", "Ga", "Ga", "Ga", "Ga", "Sb", "Sb", "Sb", "Sb", "Sb", "Ga", "Ga", "Ga", "Ga", "Ga", "As", "As", "As", "As", "As", "Ga", "Ga", "Ga", "Ga", "Ga", "Sb", "Sb", "Sb", "Sb", "Sb", "Ga", "Ga", "Ga", "Ga", "Ga", "As", "As", "As", "As", "As", "Ga", "Ga", "Ga", "Ga", "Ga", "Sb", "Sb", "Sb", "Sb", "Sb", "Ga", "Ga", "Ga", "Ga", "Ga", "As", "As", "As", "As", "As", "Ga", "Ga", "Ga", "Pt", "Ga", "Pt", "Pt", "Pt", "Ga", "Pt", "Ga", "Ga", "Pt", "Pt", "Pt", "Ta", "Ta", "Ta", "Ta", "Pt", "Pt", "Pt", "Pt", "Pt", "Pt", "Pt", "Pt", "Ta", "Ta", "Ta", "Ta", "Pt", "Pt", "Pt", "Pt", "Pt", "Pt", "Pt", "Pt", "Ta", "Ta", "Ta", "Ta", "Pt", "Pt", "Pt", "Pt", "Pt", "Pt", "Pt", "Pt", "Ta", "Ta", "Ta", "Ta", "Pt", "Pt", "Pt", "Pt", "Pt", "Pt", "Pt", "Pt", "Ta", "Ta", "Ta", "Ta"], "cartesian_positions_angstrom": [[-3.521, 10.42, -15.487], [-5.617, 6.236, -15.415], [-1.413, 4.136, -15.479], [0.677, 8.304, -15.415], [-3.73, 2.683, -15.305], [-1.649, 6.853, -15.31], [-5.834, 8.965, -15.28], [-7.938, 4.795, -15.268], [-1.491, 9.375, -14.168], [-3.564, 5.226, -14.168], [2.713, 7.321, -14.114], [0.598, 3.154, -14.108], [-5.761, 3.679, -13.767], [-3.646, 7.858, -13.758], [0.506, 5.786, -13.697], [-1.56, 1.6, -13.628], [-3.687, 2.678, -12.713], [-3.654, 10.426, -12.72], [-1.564, 6.863, -12.642], [-5.646, 8.894, -12.588], [-7.668, 4.772, -12.596], [-5.677, 6.296, -12.581], [-1.69, 4.298, -12.546], [0.43, 8.437, -12.472], [0.784, 4.021, -11.145], [3.074, 8.084, -11.185], [-3.641, 5.231, -11.234], [-1.345, 2.302, -10.588], [0.922, 6.614, -10.51], [-0.462, 10.16, -10.256], [-3.469, 10.34, -10.138], [-5.844, 6.466, -9.969], [-0.087, 0.087, -8.804], [-4.111, 4.177, -8.918], [0.16, 4.229, -8.716], [-4.258, 8.241, -8.718], [-0.036, 8.162, -8.496], [-6.267, 4.219, -7.409], [2.116, 4.277, -7.172], [2.1, 8.385, -7.23], [-2.041, 4.168, -7.426], [-2.172, 8.245, -7.256], [-2.1, 10.465, -5.957], [-6.261, 6.262, -5.918], [2.089, 6.346, -5.84], [-2.08, 2.138, -5.917], [-2.091, 6.18, -5.905], [-4.176, 2.088, -4.326], [-4.176, 6.264, -4.326], [-4.176, 10.439, -4.326], [0.0, 2.088, -4.326], [0.0, 6.264, -4.326], [-4.176, 4.176, -2.748], [-4.176, 8.351, -2.748], [0.0, 0.0, -2.748], [0.0, 4.176, -2.748], [0.0, 8.351, -2.748], [-6.264, 4.176, -1.374], [2.088, 4.176, -1.374], [2.088, 8.351, -1.374], [-2.088, 4.176, -1.374], [-2.088, 8.351, -1.374], [-2.088, 10.439, 0.0], [-6.264, 6.264, 0.0], [2.088, 6.264, 0.0], [-2.088, 2.088, 0.0], [-2.088, 6.264, 0.0], [-4.176, 2.088, 1.579], [-4.176, 6.264, 1.579], [-4.176, 10.439, 1.579], [0.0, 2.088, 1.579], [0.0, 6.264, 1.579], [-4.176, 4.176, 3.158], [-4.176, 8.351, 3.158], [0.0, 0.0, 3.158], [0.0, 4.176, 3.158], [0.0, 8.351, 3.158], [-6.264, 4.176, 4.531], [2.088, 4.176, 4.531], [2.088, 8.351, 4.531], [-2.088, 4.176, 4.531], [-2.088, 8.351, 4.531], [-2.086, 10.441, 5.843], [-6.275, 6.277, 5.939], [2.038, 6.257, 5.894], [-2.046, 2.11, 5.954], [-2.1, 6.238, 5.931], [-4.176, 10.444, 7.372], [-4.221, 2.199, 7.432], [-0.018, 6.128, 7.534], [-4.189, 6.312, 7.533], [0.039, 2.098, 7.613], [-0.091, 8.38, 8.822], [-4.068, 12.409, 9.057], [-4.365, 4.227, 9.14], [-4.181, 8.472, 9.052], [0.095, 4.13, 9.371], [2.026, 8.295, 10.073], [-2.28, 4.129, 10.494], [-2.038, 8.554, 10.298], [-6.012, 8.35, 10.685], [-6.363, 4.108, 10.692], [-2.49, 6.388, 11.36], [-1.616, 1.287, 11.988], [1.419, 6.908, 11.947], [-1.345, 10.383, 11.78], [-5.383, 6.796, 12.651], [-3.044, 3.227, 12.8], [-7.303, 5.162, 12.802], [-0.884, 7.41, 13.001], [-3.432, 10.861, 12.862], [-5.378, 9.345, 12.952], [-1.01, 4.767, 13.102], [-0.508, 9.765, 13.992], [-3.251, 5.859, 13.724], [3.05, 7.889, 13.985], [1.003, 3.592, 14.097], [-5.346, 4.247, 14.328], [-3.249, 8.38, 14.51], [-1.186, 2.134, 14.485], [0.926, 6.321, 14.567], [-2.922, 10.87, 15.444], [-5.123, 6.716, 15.536], [-1.038, 4.668, 15.658], [-3.35, 3.227, 15.653], [1.114, 8.823, 15.664], [-1.228, 7.393, 15.848], [-7.479, 5.256, 15.707], [-5.351, 9.464, 15.775], [-3.135, 5.711, 16.901], [1.068, 3.624, 16.862], [-1.024, 9.904, 16.935], [3.198, 7.777, 16.87], [-5.336, 4.216, 17.247], [-1.157, 2.135, 17.257], [-3.26, 8.405, 17.32], [0.956, 6.294, 17.317], [-1.067, 4.681, 18.422], [-5.27, 6.784, 18.37], [1.046, 8.874, 18.418], [-3.156, 10.978, 18.372], [-3.3, 3.208, 18.829], [-7.486, 5.295, 18.813], [-1.207, 7.372, 18.84], [-5.384, 9.459, 18.847], [-3.123, 5.726, 19.838], [1.06, 3.626, 19.866], [-1.031, 9.891, 19.828], [3.156, 7.801, 19.86], [-1.262, 2.179, 20.152], [-5.442, 4.271, 20.123], [0.828, 6.354, 20.179], [-3.347, 8.443, 20.169], [-1.082, 4.696, 21.195], [-5.256, 6.782, 21.177], [1.012, 8.872, 21.198], [-3.159, 10.961, 21.181], [-3.313, 3.201, 21.597], [-7.479, 5.283, 21.599], [-1.221, 7.377, 21.611], [-5.394, 9.463, 21.617], [0.931, 3.683, 22.713], [-3.227, 5.769, 22.725], [3.044, 7.861, 22.712], [-1.156, 9.953, 22.718], [-1.266, 2.177, 23.145], [-5.451, 4.275, 23.127], [0.822, 6.352, 23.156], [-3.362, 8.447, 23.13]]}}, {"contact_face": "(100)", "contact_strains_percent": [-2.1, -2.9], "area_angstrom2": 87.2, "formula": "As20Ga47Pt62Sb20Ta24", "electron_barrier_eV": 0.05, "hole_barrier_eV": 0.37, "interface_energy_J_per_m2": 0.75, "depth_of_the_deepest_atom_whose_bonding_differs_from_the_bulks_angstrom": 4.3, "k_mesh": [4, 4, 1], "largest_force_eV_per_angstrom": 0.105, "relaxation_settled": true, "thickest_mixed_layer_angstrom": 2.4, "contact_atoms": 86, "contact_atoms_over_3.6_angstrom_from_the_semiconductors": 46, "structure_from_the_learned_potential": {"lattice_angstrom": [[4.176, 8.351, 0.0], [-8.351, 4.176, 0.0], [0.886, -1.408, 40.232]], "species": ["Ta", "Ta", "Ta", "Ta", "Ta", "Ta", "Ta", "Ta", "Pt", "Pt", "Pt", "Pt", "Pt", "Pt", "Pt", "Pt", "Pt", "Ga", "Ga", "Ga", "Ga", "Ga", "Ga", "Pt", "Pt", "Pt", "Pt", "Pt", "Pt", "Sb", "Sb", "Sb", "Sb", "Sb", "Ga", "Ga", "Ga", "Ga", "Ga", "As", "As", "As", "As", "As", "Ga", "Ga", "Ga", "Ga", "Ga", "Sb", "Sb", "Sb", "Sb", "Sb", "Ga", "Ga", "Ga", "Ga", "Ga", "As", "As", "As", "As", "As", "Ga", "Ga", "Ga", "Ga", "Ga", "Sb", "Sb", "Sb", "Sb", "Sb", "Ga", "Ga", "Ga", "Ga", "Ga", "As", "As", "As", "As", "As", "Ga", "Ga", "Ga", "Ga", "Ga", "Sb", "Sb", "Sb", "Sb", "Sb", "Ga", "Ga", "Ga", "Ga", "Ga", "As", "Pt", "As", "As", "As", "Pt", "Pt", "As", "Ga", "Ga", "Pt", "Ga", "Ga", "Ga", "Ga", "Pt", "Pt", "Pt", "Pt", "Pt", "Pt", "Pt", "Pt", "Pt", "Pt", "Pt", "Ta", "Ta", "Ta", "Ta", "Ta", "Ta", "Ta", "Ta", "Pt", "Pt", "Pt", "Pt", "Pt", "Pt", "Pt", "Pt", "Pt", "Pt", "Pt", "Pt", "Pt", "Pt", "Pt", "Pt", "Ta", "Ta", "Ta", "Ta", "Ta", "Ta", "Ta", "Ta", "Pt", "Pt", "Pt", "Pt", "Pt", "Pt", "Pt", "Pt", "Pt", "Pt", "Pt", "Pt", "Pt", "Pt", "Pt", "Pt"], "cartesian_positions_angstrom": [[-6.466, 6.136, -16.163], [-5.121, 3.126, -16.16], [-0.216, 8.389, -16.104], [1.008, 5.138, -16.08], [-1.037, 0.911, -16.061], [-3.134, 7.317, -16.054], [-2.242, 4.148, -16.068], [-4.4, 10.387, -15.928], [-2.045, 9.658, -14.635], [-5.424, 7.915, -14.654], [1.614, 7.314, -14.574], [-2.915, 1.978, -14.607], [-1.124, 6.13, -14.596], [-7.138, 4.165, -14.561], [-4.356, 5.124, -14.515], [-0.094, 3.337, -14.413], [-4.438, 10.305, -13.285], [3.388, 8.656, -13.141], [-2.162, 4.253, -13.099], [-3.54, 7.955, -13.098], [-0.34, 8.138, -12.946], [1.462, 4.795, -12.85], [-5.613, 3.906, -12.523], [-6.474, 6.435, -12.402], [-2.003, 2.002, -11.984], [-2.018, 9.856, -11.93], [-2.09, 6.503, -11.883], [1.747, 7.007, -11.808], [-3.561, 4.187, -10.967], [-4.476, 6.588, -10.663], [0.072, 10.06, -10.444], [-4.223, 10.49, -10.431], [0.101, 2.105, -10.455], [-0.125, 6.273, -10.173], [-8.28, 4.211, -8.805], [-4.282, 8.457, -8.717], [0.028, 4.108, -8.717], [-4.18, 4.15, -8.619], [0.006, 8.256, -8.491], [-6.265, 4.173, -7.312], [2.061, 4.178, -7.276], [2.17, 8.369, -7.301], [-2.067, 4.164, -7.304], [-2.167, 8.364, -7.303], [-2.098, 10.439, -5.907], [-6.258, 6.266, -5.907], [2.095, 6.281, -5.908], [-2.083, 2.088, -5.905], [-2.096, 6.266, -5.914], [-4.176, 2.088, -4.326], [-4.176, 6.264, -4.326], [-4.176, 10.439, -4.326], [0.0, 2.088, -4.326], [0.0, 6.264, -4.326], [-4.176, 4.176, -2.748], [-4.176, 8.351, -2.748], [0.0, 0.0, -2.748], [0.0, 4.176, -2.748], [0.0, 8.351, -2.748], [-6.264, 4.176, -1.374], [2.088, 4.176, -1.374], [2.088, 8.351, -1.374], [-2.088, 4.176, -1.374], [-2.088, 8.351, -1.374], [-2.088, 10.439, 0.0], [-6.264, 6.264, 0.0], [2.088, 6.264, 0.0], [-2.088, 2.088, 0.0], [-2.088, 6.264, 0.0], [-4.176, 2.088, 1.579], [-4.176, 6.264, 1.579], [-4.176, 10.439, 1.579], [0.0, 2.088, 1.579], [0.0, 6.264, 1.579], [-4.176, 4.176, 3.158], [-4.176, 8.351, 3.158], [0.0, 0.0, 3.158], [0.0, 4.176, 3.158], [0.0, 8.351, 3.158], [-6.264, 4.176, 4.531], [2.088, 4.176, 4.531], [2.088, 8.351, 4.531], [-2.088, 4.176, 4.531], [-2.088, 8.351, 4.531], [-2.086, 10.467, 5.947], [-6.307, 6.243, 5.912], [2.146, 6.255, 5.926], [-2.076, 2.088, 5.892], [-2.082, 6.277, 5.85], [-4.144, 6.239, 7.39], [-0.001, 6.224, 7.483], [0.026, 10.241, 7.515], [-0.062, 2.038, 7.565], [-4.169, 10.462, 7.609], [-3.857, 4.12, 8.861], [-4.046, 8.238, 9.043], [0.113, 4.182, 9.106], [3.345, 8.355, 9.112], [0.282, 7.964, 9.384], [-5.985, 4.214, 10.242], [-0.522, 10.072, 10.32], [-6.135, 8.24, 10.332], [-2.238, 8.078, 10.685], [-1.266, 4.508, 11.216], [1.911, 8.362, 11.146], [-3.612, 4.114, 11.288], [-0.006, 1.441, 11.405], [2.848, 6.094, 11.556], [-2.53, 10.639, 11.648], [-2.115, 6.3, 12.563], [0.368, 6.924, 12.698], [0.156, 10.115, 12.716], [-5.651, 4.772, 12.758], [-6.19, 7.889, 12.767], [-1.559, 2.659, 12.764], [-3.628, 8.808, 12.814], [-4.247, 12.048, 12.858], [0.897, 1.906, 14.098], [0.006, 4.694, 14.078], [1.755, 8.715, 14.179], [-4.552, 6.594, 14.194], [2.58, 5.92, 14.175], [-2.044, 10.967, 14.196], [-1.164, 8.294, 14.254], [-3.572, 3.956, 14.19], [-2.219, 5.944, 15.42], [-1.401, 2.704, 15.485], [-3.517, 8.967, 15.528], [-4.323, 12.09, 15.558], [-6.435, 7.949, 15.775], [0.643, 6.877, 15.783], [-5.603, 4.764, 15.811], [-0.081, 10.108, 15.812], [-3.322, 4.013, 16.965], [0.61, 1.762, 16.94], [-1.454, 8.105, 17.003], [2.832, 6.012, 16.98], [-4.252, 6.78, 16.963], [-0.294, 4.637, 16.926], [-2.328, 10.873, 16.988], [2.008, 8.868, 16.98], [-1.458, 2.713, 18.586], [-5.609, 4.798, 18.507], [0.623, 6.902, 18.506], [-3.6, 8.97, 18.562], [-2.144, 5.912, 18.596], [-6.396, 7.914, 18.498], [-0.068, 10.086, 18.514], [-4.25, 12.098, 18.576], [-3.416, 3.878, 19.93], [0.726, 1.723, 19.922], [-1.362, 8.072, 19.907], [2.774, 5.922, 19.918], [-0.186, 4.738, 19.93], [-4.376, 6.811, 19.917], [1.911, 8.902, 19.919], [-2.264, 10.973, 19.915], [-1.421, 2.742, 21.326], [-5.628, 4.781, 21.306], [0.607, 6.955, 21.306], [-3.594, 8.999, 21.28], [-2.155, 5.908, 21.319], [-6.384, 7.887, 21.304], [-0.056, 10.056, 21.314], [-4.249, 12.05, 21.319], [0.681, 1.716, 22.896], [-3.409, 3.968, 22.838], [2.749, 5.945, 22.857], [-1.468, 8.111, 22.844], [-0.137, 4.742, 22.843], [-4.328, 6.809, 22.841], [1.986, 8.87, 22.813], [-2.254, 10.85, 22.857]]}, "structure_relaxed_in_r2scan": {"lattice_angstrom": [[4.176, 8.351, 0.0], [-8.351, 4.176, 0.0], [0.883, -1.422, 40.159]], "species": ["Ta", "Ta", "Ta", "Ta", "Ta", "Ta", "Ta", "Ta", "Pt", "Pt", "Pt", "Pt", "Pt", "Pt", "Pt", "Pt", "Pt", "Ga", "Ga", "Ga", "Ga", "Ga", "Ga", "Pt", "Pt", "Pt", "Pt", "Pt", "Pt", "Sb", "Sb", "Sb", "Sb", "Sb", "Ga", "Ga", "Ga", "Ga", "Ga", "As", "As", "As", "As", "As", "Ga", "Ga", "Ga", "Ga", "Ga", "Sb", "Sb", "Sb", "Sb", "Sb", "Ga", "Ga", "Ga", "Ga", "Ga", "As", "As", "As", "As", "As", "Ga", "Ga", "Ga", "Ga", "Ga", "Sb", "Sb", "Sb", "Sb", "Sb", "Ga", "Ga", "Ga", "Ga", "Ga", "As", "As", "As", "As", "As", "Ga", "Ga", "Ga", "Ga", "Ga", "Sb", "Sb", "Sb", "Sb", "Sb", "Ga", "Ga", "Ga", "Ga", "Ga", "As", "Pt", "As", "As", "As", "Pt", "Pt", "As", "Ga", "Ga", "Pt", "Ga", "Ga", "Ga", "Ga", "Pt", "Pt", "Pt", "Pt", "Pt", "Pt", "Pt", "Pt", "Pt", "Pt", "Pt", "Ta", "Ta", "Ta", "Ta", "Ta", "Ta", "Ta", "Ta", "Pt", "Pt", "Pt", "Pt", "Pt", "Pt", "Pt", "Pt", "Pt", "Pt", "Pt", "Pt", "Pt", "Pt", "Pt", "Pt", "Ta", "Ta", "Ta", "Ta", "Ta", "Ta", "Ta", "Ta", "Pt", "Pt", "Pt", "Pt", "Pt", "Pt", "Pt", "Pt", "Pt", "Pt", "Pt", "Pt", "Pt", "Pt", "Pt", "Pt"], "cartesian_positions_angstrom": [[-6.411, 6.2, -16.091], [-5.21, 3.145, -16.027], [-0.18, 8.339, -16.032], [0.92, 5.228, -16.003], [-1.088, 1.012, -15.989], [-3.225, 7.357, -16.037], [-2.246, 4.12, -15.983], [-4.338, 10.404, -15.904], [-2.037, 9.548, -14.602], [-5.44, 8.051, -14.605], [1.748, 7.314, -14.552], [-3.046, 1.969, -14.527], [-1.274, 6.21, -14.586], [-7.225, 4.313, -14.53], [-4.373, 5.167, -14.463], [-0.079, 3.35, -14.384], [-4.324, 10.39, -13.275], [3.413, 8.69, -12.962], [-2.168, 4.259, -13.072], [-3.559, 7.972, -13.011], [-0.272, 8.121, -12.901], [1.4, 4.746, -12.755], [-5.563, 3.898, -12.525], [-6.529, 6.377, -12.408], [-2.056, 2.042, -11.942], [-1.964, 9.888, -11.915], [-2.076, 6.474, -11.877], [1.832, 6.929, -11.78], [-3.564, 4.221, -10.931], [-4.52, 6.614, -10.671], [0.05, 10.102, -10.344], [-4.178, 10.469, -10.402], [0.072, 2.078, -10.419], [-0.109, 6.287, -10.178], [-8.272, 4.18, -8.774], [-4.291, 8.437, -8.706], [0.013, 4.126, -8.723], [-4.188, 4.12, -8.589], [0.012, 8.235, -8.459], [-6.27, 4.175, -7.279], [2.049, 4.179, -7.27], [2.177, 8.354, -7.286], [-2.063, 4.165, -7.294], [-2.175, 8.356, -7.291], [-2.098, 10.43, -5.901], [-6.26, 6.272, -5.901], [2.094, 6.271, -5.904], [-2.083, 2.081, -5.905], [-2.093, 6.262, -5.911], [-4.176, 2.088, -4.326], [-4.176, 6.264, -4.326], [-4.176, 10.439, -4.326], [0.0, 2.088, -4.326], [0.0, 6.264, -4.326], [-4.176, 4.176, -2.748], [-4.176, 8.351, -2.748], [0.0, 0.0, -2.748], [0.0, 4.176, -2.748], [0.0, 8.351, -2.748], [-6.264, 4.176, -1.374], [2.088, 4.176, -1.374], [2.088, 8.351, -1.374], [-2.088, 4.176, -1.374], [-2.088, 8.351, -1.374], [-2.088, 10.439, 0.0], [-6.264, 6.264, 0.0], [2.088, 6.264, 0.0], [-2.088, 2.088, 0.0], [-2.088, 6.264, 0.0], [-4.176, 2.088, 1.579], [-4.176, 6.264, 1.579], [-4.176, 10.439, 1.579], [0.0, 2.088, 1.579], [0.0, 6.264, 1.579], [-4.176, 4.176, 3.158], [-4.176, 8.351, 3.158], [0.0, 0.0, 3.158], [0.0, 4.176, 3.158], [0.0, 8.351, 3.158], [-6.264, 4.176, 4.531], [2.088, 4.176, 4.531], [2.088, 8.351, 4.531], [-2.088, 4.176, 4.531], [-2.088, 8.351, 4.531], [-2.091, 10.464, 5.954], [-6.31, 6.242, 5.911], [2.136, 6.252, 5.936], [-2.071, 2.082, 5.888], [-2.08, 6.279, 5.85], [-4.147, 6.242, 7.378], [-0.012, 6.218, 7.487], [0.035, 10.231, 7.478], [-0.059, 2.033, 7.558], [-4.168, 10.464, 7.618], [-3.884, 4.104, 8.818], [-4.047, 8.228, 9.029], [0.108, 4.166, 9.088], [3.42, 8.366, 9.148], [0.329, 8.042, 9.287], [-6.019, 4.147, 10.118], [-0.521, 10.071, 10.35], [-6.14, 8.22, 10.302], [-2.256, 8.108, 10.687], [-1.335, 4.486, 11.118], [1.908, 8.359, 11.127], [-3.691, 4.154, 11.269], [0.044, 1.458, 11.382], [2.815, 6.075, 11.519], [-2.575, 10.689, 11.621], [-2.146, 6.29, 12.497], [0.366, 6.937, 12.644], [0.091, 10.138, 12.742], [-5.603, 4.868, 12.715], [-6.24, 7.9, 12.751], [-1.547, 2.667, 12.722], [-3.595, 8.818, 12.781], [-4.318, 12.041, 12.819], [0.886, 1.842, 14.067], [-0.092, 4.756, 14.098], [1.772, 8.774, 14.143], [-4.561, 6.699, 14.232], [2.587, 5.898, 14.14], [-2.107, 11.014, 14.164], [-1.151, 8.245, 14.244], [-3.496, 4.022, 14.147], [-2.283, 5.986, 15.487], [-1.38, 2.706, 15.475], [-3.488, 8.958, 15.526], [-4.389, 12.094, 15.547], [-6.505, 7.963, 15.71], [0.661, 6.88, 15.719], [-5.58, 4.768, 15.741], [-0.137, 10.138, 15.744], [-3.324, 3.973, 16.947], [0.672, 1.738, 16.922], [-1.379, 8.114, 16.994], [2.865, 5.968, 16.949], [-4.393, 6.815, 16.984], [-0.352, 4.707, 16.931], [-2.375, 10.938, 16.967], [1.899, 8.91, 16.957], [-1.415, 2.682, 18.531], [-5.578, 4.763, 18.484], [0.679, 6.86, 18.481], [-3.532, 8.952, 18.519], [-2.257, 5.983, 18.538], [-6.492, 7.993, 18.475], [-0.146, 10.138, 18.493], [-4.343, 12.146, 18.538], [-3.392, 3.878, 19.902], [0.754, 1.739, 19.887], [-1.317, 8.055, 19.894], [2.834, 5.922, 19.899], [-0.292, 4.768, 19.887], [-4.464, 6.86, 19.891], [1.836, 8.926, 19.89], [-2.334, 11.01, 19.897], [-1.369, 2.675, 21.303], [-5.568, 4.768, 21.296], [0.688, 6.869, 21.286], [-3.494, 8.96, 21.248], [-2.306, 5.964, 21.303], [-6.517, 8.0, 21.285], [-0.155, 10.114, 21.292], [-4.344, 12.155, 21.314], [0.75, 1.733, 22.881], [-3.365, 3.902, 22.817], [2.869, 5.944, 22.831], [-1.366, 8.076, 22.795], [-0.29, 4.764, 22.812], [-4.473, 6.916, 22.813], [1.841, 8.897, 22.812], [-2.332, 10.921, 22.836]]}}, {"contact_face": "(001)", "contact_strains_percent": [3.3, -0.1], "area_angstrom2": 104.6, "formula": "As20Ga49Pt60Sb24Ta30", "electron_barrier_eV": 0.11, "hole_barrier_eV": 0.31, "interface_energy_J_per_m2": 1.04, "rough_electron_barriers_at_the_semiconductors_upper_and_lower_faces_from_the_field_in_its_middle_eV": [0.29, -0.08], "k_mesh": [4, 2, 1], "largest_force_eV_per_angstrom": 0.096, "relaxation_settled": true, "thickest_mixed_layer_angstrom": 0.0, "contact_atoms": 90, "contact_atoms_over_3.6_angstrom_from_the_semiconductors": 60, "structure_from_the_learned_potential": {"lattice_angstrom": [[-8.351, 0.0, 0.0], [-4.176, -12.527, 0.0], [-0.97, 3.449, 37.094]], "species": ["Ta", "Ta", "Ta", "Ta", "Ta", "Pt", "Pt", "Pt", "Pt", "Pt", "Pt", "Pt", "Pt", "Pt", "Pt", "Pt", "Pt", "Ta", "Ta", "Pt", "Ta", "Pt", "Pt", "Pt", "Ta", "Ta", "Pt", "Pt", "Pt", "Pt", "Ga", "Ga", "Ga", "Ga", "Ga", "Ga", "Ga", "Sb", "Sb", "Sb", "Sb", "Sb", "Sb", "Ga", "Ga", "Ga", "Ga", "Ga", "Ga", "As", "As", "As", "As", "As", "As", "Ga", "Ga", "Ga", "Ga", "Ga", "Ga", "Sb", "Sb", "Sb", "Sb", "Sb", "Sb", "Ga", "Ga", "Ga", "Ga", "Ga", "Ga", "As", "As", "As", "As", "As", "As", "Ga", "Ga", "Ga", "Ga", "Ga", "Ga", "Sb", "Sb", "Sb", "Sb", "Sb", "Sb", "Ga", "Ga", "Ga", "Ga", "Ga", "Ga", "As", "As", "As", "As", "As", "As", "Ga", "Ga", "Ga", "Ga", "Ga", "Ga", "Sb", "Sb", "Sb", "Sb", "Sb", "Sb", "Ga", "Ga", "Ga", "Ga", "Ga", "Ga", "As", "As", "Pt", "Pt", "Pt", "Ta", "Ta", "Pt", "Pt", "Pt", "Pt", "Pt", "Pt", "Ta", "Ta", "Pt", "Ta", "Pt", "Pt", "Pt", "Pt", "Pt", "Pt", "Pt", "Pt", "Ta", "Ta", "Pt", "Ta", "Ta", "Ta", "Pt", "Ta", "Ta", "Ta", "Ta", "Ta", "Pt", "Pt", "Pt", "Pt", "Pt", "Pt", "Pt", "Pt", "Pt", "Pt", "Ta", "Ta", "Ta", "Ta", "Ta", "Pt", "Pt", "Pt", "Pt", "Pt", "Pt", "Pt", "Pt", "Pt", "Pt"], "cartesian_positions_angstrom": [[-6.556, -8.522, -16.407], [-6.602, -3.51, -16.369], [-2.362, -1.003, -16.365], [-10.76, -11.022, -16.355], [-2.377, -6.02, -16.365], [-9.396, -8.385, -16.356], [-5.201, -0.843, -16.343], [-3.911, -3.436, -16.362], [-5.193, -5.885, -16.346], [-8.057, -10.958, -16.343], [-9.376, -3.402, -16.288], [-3.904, -8.474, -16.322], [-8.046, -5.984, -16.283], [-5.19, -10.939, -16.258], [-8.037, -0.944, -16.25], [-5.542, -2.49, -14.078], [-9.779, -9.94, -14.058], [-8.376, -12.361, -14.112], [-4.204, -4.851, -14.123], [-2.761, -2.393, -14.056], [-8.349, -7.445, -14.082], [-7.004, -9.848, -14.04], [-2.694, -7.474, -14.018], [-5.498, -7.507, -14.029], [-4.225, -9.884, -14.025], [-8.398, -2.299, -14.01], [-6.877, -4.951, -13.947], [-9.845, -4.888, -13.931], [-11.094, -12.443, -13.804], [-5.624, -12.394, -13.797], [-8.304, -4.324, -12.049], [-6.206, -6.394, -11.952], [-6.248, -1.468, -11.923], [-2.126, -6.346, -11.932], [-10.435, -10.906, -11.891], [-6.256, -10.804, -11.89], [-2.141, -1.387, -11.885], [-8.364, -2.061, -10.364], [-4.161, -10.399, -10.33], [-4.195, -1.977, -10.317], [-8.351, -10.529, -10.288], [-8.338, -6.425, -10.265], [-4.172, -6.205, -10.28], [-4.16, -8.323, -8.696], [-4.176, -4.11, -8.709], [-8.354, -4.207, -8.692], [-4.169, -12.476, -8.663], [-4.178, -0.003, -8.61], [-8.352, -8.487, -8.607], [-10.45, -8.356, -7.279], [-2.094, -4.156, -7.319], [-6.241, -8.361, -7.292], [-6.259, -4.154, -7.32], [-10.444, -12.522, -7.272], [-6.254, -12.527, -7.281], [-10.448, -10.441, -5.892], [-10.44, -6.244, -5.913], [-6.255, -10.442, -5.897], [-6.263, -6.249, -5.917], [-6.271, -2.083, -5.902], [-2.08, -2.082, -5.904], [-8.351, -10.439, -4.326], [-8.351, -6.264, -4.326], [-4.176, -10.439, -4.326], [-4.176, -6.264, -4.326], [-4.176, -2.088, -4.326], [-8.351, -2.088, -4.326], [-8.351, -8.351, -2.748], [-8.351, -4.176, -2.748], [-4.176, -8.351, -2.748], [-4.176, -4.176, -2.748], [-8.351, -12.527, -2.748], [0.0, 0.0, -2.748], [-10.439, -8.351, -1.374], [-2.088, -4.176, -1.374], [-6.264, -8.351, -1.374], [-6.264, -4.176, -1.374], [-10.439, -12.527, -1.374], [-6.264, -12.527, -1.374], [-10.439, -10.439, 0.0], [-10.439, -6.264, 0.0], [-6.264, -10.439, 0.0], [-6.264, -6.264, 0.0], [-6.264, -2.088, 0.0], [-2.088, -2.088, 0.0], [-8.351, -10.439, 1.579], [-8.351, -6.264, 1.579], [-4.176, -10.439, 1.579], [-4.176, -6.264, 1.579], [-4.176, -2.088, 1.579], [-8.351, -2.088, 1.579], [-8.351, -8.351, 3.158], [-8.351, -4.176, 3.158], [-4.176, -8.351, 3.158], [-4.176, -4.176, 3.158], [-8.351, -12.527, 3.158], [0.0, 0.0, 3.158], [-10.439, -8.351, 4.531], [-2.088, -4.176, 4.531], [-6.264, -8.351, 4.531], [-6.264, -4.176, 4.531], [-10.439, -12.527, 4.531], [-6.264, -12.527, 4.531], [-10.407, -10.431, 5.984], [-10.412, -6.287, 5.906], [-6.256, -10.434, 5.882], [-6.306, -6.221, 5.869], [-6.239, -2.112, 5.977], [-2.138, -2.102, 5.844], [-4.21, -6.343, 7.4], [-8.477, -2.112, 7.466], [-8.334, -6.069, 7.533], [-4.242, -10.442, 7.538], [-8.228, -10.373, 7.609], [-4.07, -2.227, 7.61], [-0.546, -0.017, 9.057], [-4.799, -8.339, 9.087], [-3.625, -0.031, 9.095], [-7.828, -8.076, 9.117], [-3.847, -4.497, 9.204], [-9.018, -3.996, 9.245], [-6.378, -0.802, 9.513], [-10.515, -8.576, 9.549], [-6.236, -7.565, 11.014], [-2.058, -0.024, 11.044], [-2.109, -4.963, 11.112], [-3.434, -2.541, 11.339], [-7.599, -10.098, 11.357], [-9.077, -7.46, 11.315], [-6.182, -2.489, 11.302], [-9.062, -12.438, 11.308], [-9.009, -2.54, 11.398], [-4.89, -10.086, 11.412], [-4.968, -5.005, 11.36], [-7.581, -5.114, 11.412], [-3.526, -7.436, 11.429], [-10.414, -10.035, 11.482], [-11.86, -12.487, 11.552], [-2.421, -1.446, 13.556], [-6.653, -8.959, 13.571], [-7.888, -11.444, 13.642], [-3.717, -3.89, 13.633], [-2.387, -6.441, 13.636], [-7.932, -6.427, 13.669], [-6.588, -3.992, 13.643], [-3.779, -8.88, 13.695], [-9.421, -3.866, 13.683], [-5.251, -1.39, 13.675], [-7.925, -1.423, 13.755], [-9.438, -8.872, 13.714], [-5.261, -11.348, 13.728], [-5.272, -6.4, 13.704], [-10.709, -11.52, 13.792], [-7.568, -5.051, 16.037], [-3.377, -2.543, 16.013], [-7.574, -0.054, 16.091], [-7.552, -10.06, 16.021], [-3.376, -7.549, 16.042], [-4.879, -5.023, 16.007], [-9.066, -2.525, 16.052], [-4.871, -0.003, 16.021], [-4.879, -10.029, 16.054], [-9.056, -7.505, 16.042], [-6.211, -7.466, 16.03], [-2.036, -4.952, 16.051], [-6.199, -2.443, 16.02], [-2.03, 0.048, 16.045], [-10.375, -9.936, 16.079], [-5.228, -6.404, 18.384], [-9.404, -3.883, 18.388], [-5.216, -1.392, 18.371], [-5.24, -11.389, 18.41], [-9.388, -8.898, 18.392], [-7.901, -6.439, 18.382], [-3.732, -3.933, 18.377], [-7.906, -1.451, 18.415], [-7.904, -11.436, 18.381], [-3.733, -8.954, 18.411], [-6.572, -4.004, 18.374], [-2.404, -1.492, 18.413], [-10.762, -11.533, 18.418], [-6.576, -8.999, 18.403], [-2.411, -6.518, 18.416]]}, "structure_relaxed_in_r2scan": {"lattice_angstrom": [[-8.351, 0.0, 0.0], [-4.176, -12.527, 0.0], [-0.902, 3.452, 37.106]], "species": ["Ta", "Ta", "Ta", "Ta", "Ta", "Pt", "Pt", "Pt", "Pt", "Pt", "Pt", "Pt", "Pt", "Pt", "Pt", "Pt", "Pt", "Ta", "Ta", "Pt", "Ta", "Pt", "Pt", "Pt", "Ta", "Ta", "Pt", "Pt", "Pt", "Pt", "Ga", "Ga", "Ga", "Ga", "Ga", "Ga", "Ga", "Sb", "Sb", "Sb", "Sb", "Sb", "Sb", "Ga", "Ga", "Ga", "Ga", "Ga", "Ga", "As", "As", "As", "As", "As", "As", "Ga", "Ga", "Ga", "Ga", "Ga", "Ga", "Sb", "Sb", "Sb", "Sb", "Sb", "Sb", "Ga", "Ga", "Ga", "Ga", "Ga", "Ga", "As", "As", "As", "As", "As", "As", "Ga", "Ga", "Ga", "Ga", "Ga", "Ga", "Sb", "Sb", "Sb", "Sb", "Sb", "Sb", "Ga", "Ga", "Ga", "Ga", "Ga", "Ga", "As", "As", "As", "As", "As", "As", "Ga", "Ga", "Ga", "Ga", "Ga", "Ga", "Sb", "Sb", "Sb", "Sb", "Sb", "Sb", "Ga", "Ga", "Ga", "Ga", "Ga", "Ga", "As", "As", "Pt", "Pt", "Pt", "Ta", "Ta", "Pt", "Pt", "Pt", "Pt", "Pt", "Pt", "Ta", "Ta", "Pt", "Ta", "Pt", "Pt", "Pt", "Pt", "Pt", "Pt", "Pt", "Pt", "Ta", "Ta", "Pt", "Ta", "Ta", "Ta", "Pt", "Ta", "Ta", "Ta", "Ta", "Ta", "Pt", "Pt", "Pt", "Pt", "Pt", "Pt", "Pt", "Pt", "Pt", "Pt", "Ta", "Ta", "Ta", "Ta", "Ta", "Pt", "Pt", "Pt", "Pt", "Pt", "Pt", "Pt", "Pt", "Pt", "Pt"], "cartesian_positions_angstrom": [[-6.559, -8.538, -16.367], [-6.617, -3.533, -16.338], [-2.371, -1.015, -16.347], [-10.764, -11.054, -16.314], [-2.37, -6.044, -16.335], [-9.402, -8.424, -16.316], [-5.194, -0.887, -16.293], [-3.921, -3.464, -16.334], [-5.169, -5.927, -16.31], [-8.058, -10.997, -16.309], [-9.37, -3.429, -16.234], [-3.908, -8.508, -16.3], [-8.03, -6.039, -16.238], [-5.172, -10.977, -16.197], [-8.031, -0.999, -16.173], [-5.552, -2.519, -14.039], [-9.803, -9.949, -14.022], [-8.396, -12.395, -14.063], [-4.232, -4.876, -14.063], [-2.803, -2.406, -14.033], [-8.347, -7.502, -14.018], [-7.046, -9.848, -14.012], [-2.72, -7.51, -14.006], [-5.504, -7.536, -13.975], [-4.237, -9.894, -13.956], [-8.412, -2.33, -13.925], [-6.9, -4.981, -13.96], [-9.908, -4.878, -13.942], [-11.115, -12.475, -13.793], [-5.655, -12.407, -13.827], [-8.336, -4.42, -12.056], [-6.235, -6.391, -11.925], [-6.207, -1.465, -11.886], [-2.118, -6.388, -11.938], [-10.412, -10.979, -11.871], [-6.309, -10.906, -11.878], [-2.15, -1.37, -11.88], [-8.36, -2.096, -10.4], [-4.178, -10.395, -10.388], [-4.169, -1.963, -10.266], [-8.359, -10.574, -10.25], [-8.348, -6.479, -10.238], [-4.172, -6.182, -10.288], [-4.162, -8.334, -8.734], [-4.168, -4.109, -8.69], [-8.352, -4.217, -8.695], [-4.182, -12.474, -8.715], [-4.182, -0.014, -8.54], [-8.366, -8.535, -8.573], [-10.473, -8.364, -7.276], [-2.088, -4.161, -7.298], [-6.233, -8.366, -7.304], [-6.258, -4.162, -7.305], [-10.486, -12.527, -7.263], [-6.229, -12.521, -7.267], [-10.454, -10.448, -5.894], [-10.44, -6.256, -5.912], [-6.25, -10.437, -5.899], [-6.262, -6.262, -5.92], [-6.275, -2.087, -5.903], [-2.077, -2.081, -5.903], [-8.351, -10.439, -4.326], [-8.351, -6.264, -4.326], [-4.176, -10.439, -4.326], [-4.176, -6.264, -4.326], [-4.176, -2.088, -4.326], [-8.351, -2.088, -4.326], [-8.351, -8.351, -2.748], [-8.351, -4.176, -2.748], [-4.176, -8.351, -2.748], [-4.176, -4.176, -2.748], [-8.351, -12.527, -2.748], [0.0, 0.0, -2.748], [-10.439, -8.351, -1.374], [-2.088, -4.176, -1.374], [-6.264, -8.351, -1.374], [-6.264, -4.176, -1.374], [-10.439, -12.527, -1.374], [-6.264, -12.527, -1.374], [-10.439, -10.439, 0.0], [-10.439, -6.264, 0.0], [-6.264, -10.439, 0.0], [-6.264, -6.264, 0.0], [-6.264, -2.088, 0.0], [-2.088, -2.088, 0.0], [-8.351, -10.439, 1.579], [-8.351, -6.264, 1.579], [-4.176, -10.439, 1.579], [-4.176, -6.264, 1.579], [-4.176, -2.088, 1.579], [-8.351, -2.088, 1.579], [-8.351, -8.351, 3.158], [-8.351, -4.176, 3.158], [-4.176, -8.351, 3.158], [-4.176, -4.176, 3.158], [-8.351, -12.527, 3.158], [0.0, 0.0, 3.158], [-10.439, -8.351, 4.531], [-2.088, -4.176, 4.531], [-6.264, -8.351, 4.531], [-6.264, -4.176, 4.531], [-10.439, -12.527, 4.531], [-6.264, -12.527, 4.531], [-10.411, -10.43, 6.001], [-10.432, -6.282, 5.934], [-6.262, -10.436, 5.888], [-6.28, -6.218, 5.877], [-6.257, -2.115, 5.981], [-2.144, -2.108, 5.839], [-4.218, -6.316, 7.464], [-8.482, -2.146, 7.449], [-8.312, -6.074, 7.521], [-4.242, -10.464, 7.524], [-8.234, -10.356, 7.61], [-4.09, -2.192, 7.576], [-0.531, -0.069, 9.034], [-4.766, -8.39, 9.103], [-3.673, -0.018, 9.08], [-7.86, -8.073, 9.127], [-3.909, -4.396, 9.215], [-8.885, -4.016, 9.278], [-6.378, -0.862, 9.566], [-10.512, -8.549, 9.589], [-6.219, -7.621, 11.019], [-2.043, -0.07, 11.002], [-2.1, -4.978, 11.083], [-3.414, -2.54, 11.35], [-7.588, -10.111, 11.38], [-9.057, -7.465, 11.361], [-6.162, -2.531, 11.345], [-9.033, -12.47, 11.33], [-9.014, -2.547, 11.41], [-4.881, -10.108, 11.451], [-4.935, -5.046, 11.403], [-7.552, -5.124, 11.448], [-3.536, -7.438, 11.49], [-10.38, -10.049, 11.493], [-11.876, -12.469, 11.6], [-2.484, -1.393, 13.58], [-6.702, -8.907, 13.604], [-7.946, -11.39, 13.652], [-3.767, -3.862, 13.665], [-2.422, -6.42, 13.645], [-7.979, -6.384, 13.689], [-6.653, -3.948, 13.696], [-3.818, -8.859, 13.74], [-9.457, -3.846, 13.682], [-5.283, -1.384, 13.709], [-7.968, -1.376, 13.77], [-9.472, -8.864, 13.752], [-5.298, -11.348, 13.75], [-5.3, -6.389, 13.74], [-10.752, -11.5, 13.82], [-7.508, -5.076, 16.067], [-3.316, -2.561, 16.055], [-7.515, -0.068, 16.112], [-7.494, -10.079, 16.06], [-3.316, -7.566, 16.074], [-4.792, -5.082, 16.04], [-8.983, -2.58, 16.074], [-4.779, -0.059, 16.04], [-4.798, -10.088, 16.088], [-8.963, -7.561, 16.067], [-6.119, -7.53, 16.065], [-1.938, -5.014, 16.073], [-6.108, -2.494, 16.045], [-1.936, -0.012, 16.076], [-10.276, -9.996, 16.114], [-5.266, -6.386, 18.431], [-9.453, -3.868, 18.423], [-5.26, -1.379, 18.41], [-5.274, -11.377, 18.455], [-9.435, -8.884, 18.435], [-7.973, -6.386, 18.429], [-3.81, -3.879, 18.414], [-7.979, -1.404, 18.451], [-7.968, -11.391, 18.413], [-3.811, -8.904, 18.454], [-6.662, -3.947, 18.408], [-2.482, -1.425, 18.475], [-10.843, -11.476, 18.46], [-6.648, -8.94, 18.453], [-2.496, -6.462, 18.469]]}}, {"contact_face": "(101)", "contact_strains_percent": [-2.9, -3.6], "area_angstrom2": 87.2, "formula": "As20Ga46Pt50Sb20Ta20", "electron_barrier_eV": 0.08, "hole_barrier_eV": 0.33, "interface_energy_J_per_m2": 0.7, "rough_electron_barriers_at_the_semiconductors_upper_and_lower_faces_from_the_field_in_its_middle_eV": [0.32, -0.15], "k_mesh": [4, 4, 1], "largest_force_eV_per_angstrom": 0.088, "relaxation_settled": true, "thickest_mixed_layer_angstrom": 2.3, "contact_atoms": 70, "contact_atoms_over_3.6_angstrom_from_the_semiconductors": 32, "structure_from_the_learned_potential": {"lattice_angstrom": [[4.176, 8.351, 0.0], [-8.351, 4.176, 0.0], [-1.401, 0.74, 37.609]], "species": ["Pt", "Pt", "Pt", "Pt", "Pt", "Pt", "Pt", "Pt", "Ta", "Ta", "Ta", "Ta", "Pt", "Pt", "Pt", "Ga", "Pt", "Pt", "Pt", "Ga", "Ga", "Ga", "Pt", "Ga", "Pt", "Pt", "Sb", "Sb", "Sb", "Sb", "Sb", "Ga", "Ga", "Ga", "Ga", "Ga", "As", "As", "As", "As", "As", "Ga", "Ga", "Ga", "Ga", "Ga", "Sb", "Sb", "Sb", "Sb", "Sb", "Ga", "Ga", "Ga", "Ga", "Ga", "As", "As", "As", "As", "As", "Ga", "Ga", "Ga", "Ga", "Ga", "Sb", "Sb", "Sb", "Sb", "Sb", "Ga", "Ga", "Ga", "Ga", "Ga", "As", "As", "As", "As", "As", "Ga", "Ga", "Ga", "Ga", "Ga", "Sb", "Sb", "Sb", "Sb", "Sb", "Ga", "Ga", "Ga", "Ga", "Ga", "As", "As", "As", "As", "As", "Pt", "Ga", "Ga", "Ga", "Ga", "Pt", "Ga", "Pt", "Ga", "Pt", "Pt", "Pt", "Pt", "Pt", "Pt", "Ta", "Ta", "Ta", "Ta", "Pt", "Pt", "Pt", "Pt", "Pt", "Pt", "Pt", "Pt", "Ta", "Ta", "Ta", "Ta", "Pt", "Pt", "Pt", "Pt", "Pt", "Pt", "Pt", "Pt", "Ta", "Ta", "Ta", "Ta", "Pt", "Pt", "Pt", "Pt", "Pt", "Pt", "Pt", "Pt", "Ta", "Ta", "Ta", "Ta"], "cartesian_positions_angstrom": [[-4.301, 8.888, -15.976], [-0.036, 6.574, -15.772], [-2.235, 2.45, -15.958], [-6.064, 4.514, -15.272], [-4.358, 11.597, -15.257], [-2.283, 5.098, -15.119], [-6.351, 7.235, -15.131], [-0.109, 9.195, -15.012], [-2.32, 7.728, -14.541], [2.113, 5.713, -14.415], [-0.171, 1.594, -14.483], [-3.936, 3.338, -14.06], [-2.209, 10.471, -13.817], [-0.025, 4.166, -13.735], [-4.345, 6.087, -13.491], [1.745, 8.56, -13.329], [-0.115, 6.967, -13.019], [-4.396, 11.745, -12.642], [-4.187, 8.865, -12.652], [-1.923, 5.178, -12.485], [-6.294, 7.541, -12.482], [-6.182, 4.416, -12.526], [-2.001, 2.457, -12.395], [-1.521, 8.826, -12.038], [-3.989, 4.385, -11.258], [0.03, 3.944, -10.962], [0.12, 1.329, -10.945], [-3.436, 6.963, -10.784], [0.241, 10.197, -10.598], [0.663, 6.418, -10.559], [-4.814, 10.388, -10.412], [-4.187, 4.199, -8.824], [-4.191, 12.411, -8.695], [0.088, 8.317, -8.654], [-4.308, 8.34, -8.67], [-0.032, 4.096, -8.593], [-6.244, 4.153, -7.368], [2.033, 4.15, -7.225], [2.126, 8.386, -7.248], [-2.151, 4.204, -7.314], [-2.099, 8.384, -7.374], [-2.076, 10.438, -5.927], [-6.268, 6.209, -5.9], [2.088, 6.284, -5.88], [-2.092, 2.135, -5.89], [-2.09, 6.306, -5.927], [-4.176, 2.088, -4.326], [-4.176, 6.264, -4.326], [-4.176, 10.439, -4.326], [0.0, 2.088, -4.326], [0.0, 6.264, -4.326], [-4.176, 4.176, -2.748], [-4.176, 8.351, -2.748], [0.0, 0.0, -2.748], [0.0, 4.176, -2.748], [0.0, 8.351, -2.748], [-6.264, 4.176, -1.374], [2.088, 4.176, -1.374], [2.088, 8.351, -1.374], [-2.088, 4.176, -1.374], [-2.088, 8.351, -1.374], [-2.088, 10.439, 0.0], [-6.264, 6.264, 0.0], [2.088, 6.264, 0.0], [-2.088, 2.088, 0.0], [-2.088, 6.264, 0.0], [-4.176, 2.088, 1.579], [-4.176, 6.264, 1.579], [-4.176, 10.439, 1.579], [0.0, 2.088, 1.579], [0.0, 6.264, 1.579], [-4.176, 4.176, 3.158], [-4.176, 8.351, 3.158], [0.0, 0.0, 3.158], [0.0, 4.176, 3.158], [0.0, 8.351, 3.158], [-6.264, 4.176, 4.531], [2.088, 4.176, 4.531], [2.088, 8.351, 4.531], [-2.088, 4.176, 4.531], [-2.088, 8.351, 4.531], [-2.078, 10.449, 5.86], [-6.251, 6.267, 5.935], [2.064, 6.255, 5.907], [-2.083, 2.111, 5.934], [-2.105, 6.237, 5.933], [-4.152, 10.359, 7.424], [-4.219, 2.226, 7.466], [-0.014, 6.189, 7.52], [0.022, 2.106, 7.542], [-4.179, 6.249, 7.569], [-0.176, 8.421, 8.864], [-4.156, 12.424, 8.972], [-4.128, 8.364, 9.134], [0.134, 4.148, 9.273], [-4.264, 4.209, 9.287], [1.966, 8.346, 10.04], [-2.042, 8.354, 10.452], [-2.083, 3.964, 10.571], [-6.489, 4.271, 10.646], [-6.049, 8.29, 10.661], [-1.569, 10.492, 11.464], [-1.416, 1.761, 11.549], [1.213, 6.81, 11.725], [-5.616, 6.804, 12.732], [-1.405, 4.973, 12.77], [-1.294, 7.476, 12.692], [-3.625, 10.954, 12.81], [-7.617, 5.25, 12.738], [0.589, 9.118, 12.948], [-3.406, 3.276, 12.8], [-5.644, 9.409, 12.882], [2.729, 7.941, 13.934], [-3.525, 5.877, 13.924], [0.612, 3.709, 13.985], [-1.445, 10.002, 14.138], [-5.718, 4.339, 14.401], [-1.541, 2.248, 14.41], [-3.654, 8.492, 14.42], [0.531, 6.396, 14.425], [-5.533, 6.831, 15.544], [-1.366, 4.755, 15.536], [-3.458, 11.036, 15.562], [0.749, 8.913, 15.579], [-1.608, 7.484, 15.676], [0.478, 1.225, 15.707], [-3.695, 3.312, 15.7], [2.568, 5.393, 15.724], [-1.398, 9.998, 16.856], [-3.487, 5.813, 16.807], [2.776, 7.894, 16.824], [0.689, 3.735, 16.812], [0.529, 6.426, 17.189], [-1.57, 2.253, 17.202], [-5.725, 4.327, 17.193], [-3.644, 8.502, 17.186], [-3.5, 11.021, 18.334], [-5.579, 6.862, 18.35], [-1.418, 4.793, 18.322], [0.665, 8.972, 18.349], [-5.716, 9.519, 18.782], [-7.859, 5.382, 18.728], [-1.602, 7.486, 18.766], [-3.616, 3.288, 18.792], [-3.471, 5.816, 19.732], [-1.394, 10.054, 19.752], [2.785, 7.858, 19.666], [0.687, 3.702, 19.691], [0.432, 6.424, 20.046], [-1.534, 2.19, 20.261], [-5.852, 4.434, 20.098], [-3.653, 8.54, 20.224], [-1.454, 4.78, 21.045], [0.566, 8.926, 21.024], [-5.677, 6.876, 21.114], [-3.51, 11.16, 21.086]]}, "structure_relaxed_in_r2scan": {"lattice_angstrom": [[4.176, 8.351, 0.0], [-8.351, 4.176, 0.0], [-1.792, 0.94, 37.519]], "species": ["Pt", "Pt", "Pt", "Pt", "Pt", "Pt", "Pt", "Pt", "Ta", "Ta", "Ta", "Ta", "Pt", "Pt", "Pt", "Ga", "Pt", "Pt", "Pt", "Ga", "Ga", "Ga", "Pt", "Ga", "Pt", "Pt", "Sb", "Sb", "Sb", "Sb", "Sb", "Ga", "Ga", "Ga", "Ga", "Ga", "As", "As", "As", "As", "As", "Ga", "Ga", "Ga", "Ga", "Ga", "Sb", "Sb", "Sb", "Sb", "Sb", "Ga", "Ga", "Ga", "Ga", "Ga", "As", "As", "As", "As", "As", "Ga", "Ga", "Ga", "Ga", "Ga", "Sb", "Sb", "Sb", "Sb", "Sb", "Ga", "Ga", "Ga", "Ga", "Ga", "As", "As", "As", "As", "As", "Ga", "Ga", "Ga", "Ga", "Ga", "Sb", "Sb", "Sb", "Sb", "Sb", "Ga", "Ga", "Ga", "Ga", "Ga", "As", "As", "As", "As", "As", "Pt", "Ga", "Ga", "Ga", "Ga", "Pt", "Ga", "Pt", "Ga", "Pt", "Pt", "Pt", "Pt", "Pt", "Pt", "Ta", "Ta", "Ta", "Ta", "Pt", "Pt", "Pt", "Pt", "Pt", "Pt", "Pt", "Pt", "Ta", "Ta", "Ta", "Ta", "Pt", "Pt", "Pt", "Pt", "Pt", "Pt", "Pt", "Pt", "Ta", "Ta", "Ta", "Ta", "Pt", "Pt", "Pt", "Pt", "Pt", "Pt", "Pt", "Pt", "Ta", "Ta", "Ta", "Ta"], "cartesian_positions_angstrom": [[-4.13, 8.62, -15.755], [0.065, 6.406, -15.708], [-1.914, 2.168, -15.37], [-6.092, 4.329, -15.442], [-4.331, 11.322, -15.174], [-2.245, 4.934, -15.296], [-6.34, 7.083, -15.281], [-0.037, 9.03, -15.073], [-2.172, 7.494, -14.48], [2.139, 5.462, -14.346], [0.183, 1.27, -14.165], [-4.018, 3.227, -14.124], [-2.107, 10.256, -13.804], [-0.03, 3.92, -13.823], [-4.327, 5.891, -13.652], [1.885, 8.242, -13.369], [0.002, 6.661, -12.937], [-4.228, 11.5, -12.527], [-4.173, 8.609, -12.721], [-1.96, 5.018, -12.624], [-6.29, 7.303, -12.502], [-6.086, 4.2, -12.449], [-2.005, 2.24, -12.526], [-1.514, 8.508, -12.018], [-3.932, 4.285, -11.235], [0.0, 3.956, -11.032], [0.108, 1.325, -10.975], [-3.464, 6.846, -10.699], [0.216, 10.053, -10.75], [0.746, 6.382, -10.438], [-4.743, 10.297, -10.269], [-4.203, 4.206, -8.822], [-4.2, 12.353, -8.662], [0.108, 8.371, -8.614], [-4.296, 8.219, -8.606], [-0.044, 4.082, -8.647], [-6.253, 4.162, -7.355], [2.007, 4.132, -7.211], [2.134, 8.394, -7.196], [-2.144, 4.185, -7.322], [-2.083, 8.375, -7.336], [-2.078, 10.439, -5.921], [-6.272, 6.204, -5.889], [2.088, 6.265, -5.878], [-2.092, 2.143, -5.877], [-2.081, 6.291, -5.926], [-4.176, 2.088, -4.326], [-4.176, 6.264, -4.326], [-4.176, 10.439, -4.326], [0.0, 2.088, -4.326], [0.0, 6.264, -4.326], [-4.176, 4.176, -2.748], [-4.176, 8.351, -2.748], [0.0, 0.0, -2.748], [0.0, 4.176, -2.748], [0.0, 8.351, -2.748], [-6.264, 4.176, -1.374], [2.088, 4.176, -1.374], [2.088, 8.351, -1.374], [-2.088, 4.176, -1.374], [-2.088, 8.351, -1.374], [-2.088, 10.439, 0.0], [-6.264, 6.264, 0.0], [2.088, 6.264, 0.0], [-2.088, 2.088, 0.0], [-2.088, 6.264, 0.0], [-4.176, 2.088, 1.579], [-4.176, 6.264, 1.579], [-4.176, 10.439, 1.579], [0.0, 2.088, 1.579], [0.0, 6.264, 1.579], [-4.176, 4.176, 3.158], [-4.176, 8.351, 3.158], [0.0, 0.0, 3.158], [0.0, 4.176, 3.158], [0.0, 8.351, 3.158], [-6.264, 4.176, 4.531], [2.088, 4.176, 4.531], [2.088, 8.351, 4.531], [-2.088, 4.176, 4.531], [-2.088, 8.351, 4.531], [-2.084, 10.451, 5.872], [-6.245, 6.257, 5.93], [2.09, 6.262, 5.899], [-2.09, 2.111, 5.936], [-2.104, 6.236, 5.923], [-4.149, 10.369, 7.448], [-4.223, 2.26, 7.474], [0.004, 6.216, 7.465], [0.023, 2.096, 7.51], [-4.171, 6.251, 7.559], [-0.145, 8.43, 8.832], [-4.186, 12.444, 8.995], [-4.153, 8.356, 9.134], [0.151, 4.169, 9.157], [-4.229, 4.234, 9.309], [1.941, 8.316, 10.074], [-2.045, 8.382, 10.404], [-1.967, 3.915, 10.427], [-6.509, 4.305, 10.67], [-6.104, 8.248, 10.593], [-1.741, 10.499, 11.47], [-1.661, 1.784, 11.637], [1.01, 6.793, 11.708], [-5.878, 6.77, 12.63], [-1.715, 4.922, 12.642], [-1.479, 7.428, 12.656], [-3.819, 10.89, 12.783], [-7.782, 5.132, 12.827], [0.414, 9.074, 12.953], [-3.728, 3.229, 13.029], [-5.842, 9.374, 12.852], [2.557, 7.838, 13.98], [-3.761, 5.921, 13.76], [0.359, 3.675, 13.804], [-1.667, 9.884, 14.125], [-5.853, 4.24, 14.445], [-1.734, 2.14, 14.425], [-3.86, 8.458, 14.393], [0.326, 6.32, 14.381], [-5.806, 6.786, 15.376], [-1.67, 4.681, 15.316], [-3.65, 11.001, 15.54], [0.526, 8.838, 15.548], [-1.822, 7.397, 15.649], [0.277, 1.156, 15.703], [-3.859, 3.201, 15.915], [2.361, 5.332, 15.705], [-1.651, 9.929, 16.818], [-3.802, 5.788, 16.65], [2.549, 7.852, 16.802], [0.371, 3.697, 16.639], [0.332, 6.356, 17.221], [-1.614, 2.072, 17.541], [-5.866, 4.198, 17.497], [-3.856, 8.435, 17.206], [-3.822, 10.994, 18.264], [-5.962, 6.872, 18.123], [-1.776, 4.795, 18.062], [0.344, 8.896, 18.291], [-5.995, 9.484, 18.779], [-7.95, 5.25, 18.941], [-1.832, 7.402, 18.779], [-3.791, 3.17, 18.866], [-3.859, 5.794, 19.446], [-1.713, 10.011, 19.639], [2.469, 7.872, 19.621], [0.296, 3.703, 19.456], [0.193, 6.35, 20.123], [-1.749, 2.164, 20.469], [-5.834, 4.245, 20.546], [-3.927, 8.465, 20.188], [-1.843, 4.795, 20.909], [0.274, 8.96, 21.0], [-6.022, 6.922, 20.928], [-3.839, 11.084, 21.024]]}}], "notes_on_the_results": {"notes": ["at electron barriers under 0.19 eV the Fermi level is inside r²SCAN's own conduction band, whose electrons may hold the barrier up", "in 3 of its 4 cells the two crystals have mixed, so the interface isn't abrupt: the barrier there is that of the mixed layer found, and not of the contact's own crystal and face, and the interface energy includes the heat of that reaction, as far as this thin cell and short search let it go", "the search could add or remove atoms at the chemical potentials given, as if from a reservoir, and the interface energy includes what that gained; had the two crystals been their only source, with pure elements left over or the alloy's proportions shifted, the same cells would give 1.39 J/m², or less if those elements reacted in turn", "along (001) this ordered alloy is a stack of pure planes, and the search tried only three of each face's four endings, so which parent compound's layer meets the contact, and a surplus of up to a plane, may come from that limit or from only a slight preference"]}, "run_times": ["structure search with the learned potential PET-MAD, 5 runs (156 to 201 atoms): 823 to 942 s each on 16 vCPUs (AMD EPYC).", "r²SCAN relaxation in our DFT code, 3 runs (156 to 173 atoms): 453 to 1,540 s each on 16 vCPUs (AMD EPYC).", "r²SCAN single point in our DFT code (169 atoms): 1,694 s on 60 vCPUs (Intel Xeon).", "r²SCAN single point in our DFT code, 3 runs (156 to 183 atoms): 131 to 442 s each on 60 vCPUs (AMD EPYC, Intel Xeon).", "r²SCAN relaxation in our DFT code (183 atoms): 604 s on 60 vCPUs (AMD EPYC)."]}